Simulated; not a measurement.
{"material": "amorphous SiO₂/largely crystalline HfO₂ with an oxide layer of 50% Gd and 50% Yb", "family": "dipole layers between amorphous silica and largely crystalline hafnia", "design": {"dopant": "Gd", "codopant": "Yb", "share": 50}, "added_cations_1e14_per_cm2": {"Gd": 3.63, "Yb": 3.63}, "method": "Learned potentials made this structure. NEP89 quenched the two films, and PET-MAD relaxed them, and then, with every mass set to 25 u, melted the middle of the stack at 5000 K, held it at 3200 K for 4.5 ps, cooled it to 1400 K in 9 ps and then to 100 K, and relaxed it. r²SCAN in VASP at 420 eV (PAW, Γ point, dipole correction) then relaxed it for up to 12 steps, towards 0.12 eV/Å. Atoms tagged 0 stayed where the potentials put them, and those tagged 2 moved as one body. A threshold shift is the vacuum step of a blank, which is the same stack with a layer of HfO₂, less this stack's. The learned potential is poor for open 4f shells, so it melted Y in place of Gd, and only the DFT relaxation tells the two apart. There Gd is trivalent, with its 4f electrons held in the core, so their levels are left out of the gap. The learned potential is poor for open 4f shells, so it melted Lu in place of Yb, and only the DFT relaxation tells the two apart. There Yb is trivalent, with its 4f electrons held in the core, so their levels are left out of the gap. Our DFT code has no PAW file of Eu, Gd or Yb with 4f in the core, so VASP calculated these cells. The undoped ones are our DFT code's.", "check_against_measurements": "This method missed its check: for six elements, differences between mean shifts were 0.32 V off, where 0.25 was allowed and predicting no change gives 0.44. That supports a large change's direction, and not its size. The other quantities are unchecked. Measured with Gd alone, in other stacks: about −0.35 V from a cap of unknown dose, though +0.11 V without the gate's silicon overlayer (Caraveo-Frescas et al., Applied Physics Letters, 2012). No measured shift was compared for Yb.", "limits": "There is no silicon channel, gate metal or fixed charge, and the layer was put at the interface by hand. The potentials have no explicit long-range electrostatics. PET-MAD's energies favour large dipoles more than r²SCAN's do, so it probably exaggerates differences between layers. The slab's free faces can set its gap. The melt's height is fixed by an assumed volume for each oxide, which the added thickness mostly repeats.", "note": "This is one small glass. Its step scatters from glass to glass by 0.6 to 1.2 V, depending on the layer, so only the mean of many is a prediction. A state's shares are of its weight inside VASP's PAW spheres, and another division would give other shares.", "zero_of_the_shifts": "The blank only adds HfO₂ to HfO₂, which should shift nothing, yet its vacuum step lies 0.26 ± 0.05 V from that of the stack with no layer, for an unknown cause. So the zero of these shifts is unsure by about that much, and those from the blank were mostly more negative than the measured ones.", "threshold_shift_of_all_cells_V": {"mean": -0.424, "standard_error": 0.083, "cells": 128, "mean_from_the_stack_with_no_layer": -0.159}, "r2SCAN": {"vacuum_step_hafnia_less_silica_eV": -1.11, "slab_gap_eV": 4.037, "highest_filled_state_shares": {"O": 0.91, "Si": 0.0, "Hf": 0.06, "Gd": 0.01, "Yb": 0.02}, "lowest_empty_state_shares": {"O": 0.14, "Si": 0.0, "Hf": 0.85, "Gd": 0.0, "Yb": 0.0}, "threshold_shift_V": -0.681, "largest_force_left_eV_per_angstrom": 0.066, "dopants": {"Gd": {"effective_coordination_number": 4.85, "oxygen_bond_angstrom": 2.223, "share_of_its_oxygens_on_Si": 0.35, "share_of_its_oxygens_on_Hf": 0.6}, "Yb": {"effective_coordination_number": 5.37, "oxygen_bond_angstrom": 2.198, "share_of_its_oxygens_on_Si": 0.26, "share_of_its_oxygens_on_Hf": 0.74}}, "Si_O_Si_bridges": 44, "oxygens_on_one_Si": 8, "O_O_bonds": 0}, "structure_from_the_learned_potentials": {"cell_angstrom": [10.5, 10.5, 29.0], "elements": "O O Si O Si O Si O O O O Si O Si O O Si O O O O O O Si O O O O Si O O O Si Si Si O O Si O O Si O Si O O Si Si O O Si O Si Si O Si Si O O O O O O O O O O O Si O O Si Si Hf O O Hf O Hf Hf O O O O O O Hf O Hf O O O O O Hf Hf O Hf Hf O O Hf Hf O O Hf Hf Hf O O Hf O Hf O O O O O O Hf Hf O O O Hf O Hf O O O O O O O O O O O O Hf O O O Hf Hf Gd O O Yb O Yb Gd Gd O O Gd Yb O O O O Yb O O O", "tags": "11100011000100101010111111001111011110100100110001010000101110011011010122222211221222221121222212211121121121211122221212121121112111112112112111111111111111111111", "positions_angstrom": [[7.391, 3.034, 10.606], [2.954, 4.881, 10.278], [0.941, 7.499, 11.317], [10.055, 2.446, 8.962], [4.059, 4.326, 6.012], [10.076, 6.903, 7.803], [2.817, 5.09, 11.945], [6.465, 0.075, 10.592], [9.13, 8.247, 5.925], [6.52, 6.773, 7.766], [8.006, 0.011, 5.857], [5.089, 9.702, 10.621], [5.602, 4.932, 5.946], [1.937, 6.441, 5.704], [1.242, 7.49, 9.744], [5.473, 0.71, 6.594], [8.268, 2.858, 12.044], [7.048, 4.171, 7.998], [8.886, 4.424, 12.334], [9.766, 10.467, 7.71], [9.042, 0.284, 10.118], [5.424, 8.338, 9.769], [3.849, 0.158, 10.136], [3.207, 1.508, 9.472], [5.482, 4.903, 9.726], [0.916, 8.902, 11.994], [3.003, 5.303, 5.166], [2.064, 6.485, 7.329], [7.933, 0.058, 11.225], [7.553, 1.669, 15.328], [4.223, 2.76, 9.559], [2.131, 3.964, 12.898], [3.913, 1.186, 6.438], [8.174, 7.648, 11.492], [6.999, 4.285, 9.614], [4.816, 9.387, 12.185], [1.815, 6.4, 12.064], [9.46, 9.825, 6.22], [8.22, 5.325, 9.977], [7.665, 1.368, 8.051], [1.809, 9.397, 5.961], [7.985, 7.894, 9.895], [6.841, 5.403, 6.943], [6.835, 9.361, 7.97], [8.288, 9.182, 12.078], [9.446, 5.171, 11.027], [6.793, 7.977, 8.825], [0.389, 10.054, 5.436], [3.007, 0.001, 5.728], [5.059, 9.816, 13.746], [3.948, 2.685, 5.719], [4.019, 4.333, 9.175], [1.074, 7.456, 8.164], [0.328, 6.162, 5.399], [9.141, 1.09, 8.726], [9.542, 6.713, 6.277], [9.901, 2.346, 11.604], [3.537, 4.511, 7.492], [5.532, 0.925, 13.837], [6.361, 9.006, 14.316], [9.76, 6.822, 11.427], [3.166, 1.264, 7.884], [1.465, 8.93, 7.524], [0.26, 4.446, 10.415], [4.259, 5.44, 12.557], [2.218, 7.992, 5.199], [8.006, 1.163, 12.424], [6.336, 2.257, 14.406], [8.254, 5.712, 6.163], [1.791, 1.995, 10.202], [6.946, 0.243, 7.1], [0.344, 2.775, 10.357], [9.875, 8.852, 23.397], [2.871, 2.355, 21.828], [8.12, 4.759, 23.824], [8.124, 0.945, 22.309], [9.869, 2.357, 21.825], [4.622, 0.945, 22.312], [6.578, 7.936, 16.241], [8.821, 1.116, 19.555], [2.871, 7.603, 21.812], [1.123, 9.997, 23.829], [1.561, 3.746, 19.286], [8.126, 10.001, 23.83], [9.873, 5.076, 22.009], [6.374, 8.854, 23.401], [6.372, 10.33, 22.02], [1.124, 6.19, 22.292], [8.737, 8.617, 19.642], [7.916, 6.128, 20.181], [4.62, 10.0, 23.834], [4.628, 3.841, 19.177], [9.878, 7.603, 21.809], [2.873, 3.608, 23.41], [6.372, 3.612, 23.405], [8.121, 2.315, 23.781], [6.596, 8.486, 19.817], [9.871, 3.609, 23.407], [9.874, 10.33, 22.013], [9.968, 9.748, 14.569], [10.111, 2.751, 19.184], [4.82, 3.438, 17.115], [4.624, 2.313, 23.785], [4.582, 8.856, 19.831], [7.697, 1.001, 17.583], [1.123, 0.944, 22.307], [9.906, 6.854, 19.691], [5.227, 6.723, 15.376], [1.123, 7.554, 23.768], [10.192, 10.063, 19.607], [1.123, 4.753, 23.825], [1.42, 5.218, 17.877], [1.283, 6.216, 20.152], [6.447, 7.192, 18.308], [6.373, 5.076, 22.004], [8.126, 7.561, 23.763], [6.368, 2.356, 21.825], [2.875, 5.073, 22.011], [2.839, 7.822, 19.641], [8.124, 6.194, 22.29], [7.226, 6.759, 12.358], [4.624, 4.757, 23.826], [6.749, 10.206, 18.893], [2.872, 8.852, 23.4], [8.517, 2.86, 17.77], [6.114, 5.392, 19.361], [1.118, 2.31, 23.782], [4.405, 1.14, 20.265], [10.471, 6.904, 17.791], [0.482, 2.222, 17.512], [6.375, 7.606, 21.811], [2.818, 6.708, 17.941], [1.014, 8.65, 19.926], [1.034, 1.141, 20.076], [10.415, 10.091, 17.633], [5.355, 3.363, 15.088], [4.626, 7.56, 23.763], [4.604, 6.317, 20.198], [3.151, 2.618, 19.791], [2.873, 10.328, 22.016], [0.315, 4.703, 16.185], [5.853, 1.72, 17.397], [4.623, 6.192, 22.29], [1.616, 0.692, 17.103], [5.95, 5.507, 13.674], [2.664, 9.517, 17.832], [7.945, 9.672, 16.44], [8.8, 4.907, 16.98], [2.957, 4.249, 16.613], [3.39, 7.994, 16.21], [4.6, 0.05, 18.366], [1.495, 9.754, 13.892], [8.3, 6.816, 15.973], [3.221, 1.807, 17.879], [1.694, 3.47, 14.976], [8.07, 10.325, 14.33], [1.762, 1.216, 15.189], [6.397, 4.676, 17.496], [7.028, 3.217, 13.239], [3.677, 9.499, 14.478], [9.962, 8.386, 16.262], [1.439, 8.248, 15.422], [5.106, 9.094, 16.824], [9.814, 4.81, 18.881]]}, "structure_after_r2SCAN": {"cell_angstrom": [10.5, 10.5, 29.0], "elements": "O O Si O Si O Si O O O O Si O Si O O Si O O O O O O Si O O O O Si O O O Si Si Si O O Si O O Si O Si O O Si Si O O Si O Si Si O Si Si O O O O O O O O O O O Si O O Si Si Hf O O Hf O Hf Hf O O O O O O Hf O Hf O O O O O Hf Hf O Hf Hf O O Hf Hf O O Hf Hf Hf O O Hf O Hf O O O O O O Hf Hf O O O Hf O Hf O O O O O O O O O O O O Hf O O O Hf Hf Gd O O Yb O Yb Gd Gd O O Gd Yb O O O O Yb O O O", "tags": "11100011000100101010111111001111011110100100110001010000101110011011010122222211221222221121222212211121121121211122221212121121112111112112112111111111111111111111", "positions_angstrom": [[7.418, 3.038, 10.558], [2.949, 4.914, 10.239], [0.954, 7.507, 11.29], [10.055, 2.446, 8.962], [4.059, 4.326, 6.012], [10.076, 6.903, 7.803], [2.818, 5.108, 11.905], [6.483, 0.068, 10.55], [9.13, 8.247, 5.925], [6.52, 6.773, 7.766], [8.006, 0.011, 5.857], [5.1, 9.705, 10.581], [5.602, 4.932, 5.946], [1.937, 6.441, 5.704], [1.278, 7.45, 9.727], [5.473, 0.71, 6.594], [8.294, 2.871, 11.994], [7.048, 4.171, 7.998], [8.915, 4.438, 12.297], [9.766, 10.467, 7.71], [9.068, 0.272, 10.102], [5.421, 8.331, 9.745], [3.872, 0.175, 10.111], [3.222, 1.525, 9.467], [5.49, 4.918, 9.719], [0.917, 8.943, 11.879], [3.003, 5.303, 5.166], [2.064, 6.485, 7.329], [7.945, 0.06, 11.192], [7.613, 1.707, 15.215], [4.236, 2.777, 9.546], [2.143, 3.948, 12.811], [3.913, 1.186, 6.438], [8.211, 7.663, 11.458], [7.007, 4.303, 9.605], [4.824, 9.387, 12.134], [1.815, 6.416, 12.062], [9.46, 9.825, 6.22], [8.234, 5.343, 9.947], [7.665, 1.368, 8.051], [1.809, 9.397, 5.961], [8.007, 7.912, 9.864], [6.841, 5.403, 6.943], [6.835, 9.361, 7.97], [8.307, 9.194, 12.046], [9.467, 5.19, 10.989], [6.793, 7.977, 8.825], [0.389, 10.054, 5.436], [3.007, 0.001, 5.728], [5.119, 9.832, 13.676], [3.948, 2.685, 5.719], [4.025, 4.352, 9.166], [1.074, 7.456, 8.164], [0.328, 6.162, 5.399], [9.141, 1.09, 8.726], [9.542, 6.713, 6.277], [9.927, 2.357, 11.588], [3.537, 4.511, 7.492], [5.575, 0.938, 13.748], [6.428, 9.023, 14.212], [9.783, 6.835, 11.388], [3.166, 1.264, 7.884], [1.465, 8.93, 7.524], [0.274, 4.461, 10.372], [4.263, 5.474, 12.496], [2.218, 7.992, 5.199], [8.023, 1.182, 12.367], [6.369, 2.268, 14.314], [8.254, 5.712, 6.163], [1.807, 2.011, 10.181], [6.946, 0.243, 7.1], [0.366, 2.794, 10.339], [10.027, 8.982, 23.188], [3.023, 2.485, 21.619], [8.272, 4.889, 23.614], [8.275, 1.075, 22.099], [10.021, 2.487, 21.616], [4.774, 1.075, 22.102], [6.671, 7.972, 16.128], [8.94, 1.234, 19.425], [3.023, 7.733, 21.602], [1.275, 10.127, 23.62], [1.684, 3.838, 19.159], [8.278, 10.131, 23.62], [10.025, 5.206, 21.8], [6.525, 8.984, 23.192], [6.523, 10.46, 21.81], [1.276, 6.32, 22.082], [8.854, 8.708, 19.477], [8.066, 6.218, 19.992], [4.771, 10.13, 23.625], [4.742, 3.957, 19.033], [10.03, 7.733, 21.6], [3.025, 3.738, 23.2], [6.524, 3.742, 23.196], [8.272, 2.445, 23.571], [6.711, 8.589, 19.641], [10.023, 3.739, 23.198], [10.026, 10.46, 21.804], [10.037, 9.819, 14.436], [10.257, 2.85, 19.012], [4.935, 3.542, 17.0], [4.776, 2.443, 23.576], [4.727, 8.959, 19.664], [7.829, 1.101, 17.447], [1.275, 1.074, 22.098], [10.025, 6.958, 19.526], [5.284, 6.764, 15.309], [1.275, 7.684, 23.558], [10.278, 10.158, 19.481], [1.275, 4.883, 23.616], [1.543, 5.327, 17.785], [1.417, 6.336, 19.951], [6.607, 7.276, 18.144], [6.525, 5.206, 21.794], [8.278, 7.691, 23.553], [6.52, 2.486, 21.615], [3.026, 5.203, 21.802], [2.947, 7.989, 19.45], [8.275, 6.324, 22.08], [7.265, 6.754, 12.295], [4.776, 4.887, 23.616], [6.902, 10.305, 18.73], [3.024, 8.982, 23.19], [8.692, 2.948, 17.594], [6.257, 5.482, 19.2], [1.27, 2.44, 23.573], [4.56, 1.277, 20.084], [10.552, 6.986, 17.634], [0.655, 2.325, 17.347], [6.527, 7.736, 21.601], [2.927, 6.811, 17.816], [1.114, 8.766, 19.758], [1.172, 1.235, 19.88], [10.501, 10.2, 17.506], [5.364, 3.365, 14.976], [4.778, 7.69, 23.553], [4.785, 6.441, 20.006], [3.275, 2.713, 19.604], [3.025, 10.458, 21.806], [0.424, 4.806, 16.1], [6.015, 1.864, 17.281], [4.775, 6.322, 22.081], [1.722, 0.737, 17.012], [5.984, 5.52, 13.619], [2.772, 9.569, 17.752], [8.035, 9.719, 16.323], [8.94, 5.042, 16.856], [3.068, 4.366, 16.539], [3.48, 8.039, 16.08], [4.746, 0.156, 18.183], [1.578, 9.843, 13.763], [8.402, 6.899, 15.784], [3.342, 1.911, 17.699], [1.772, 3.487, 14.95], [8.128, 10.348, 14.235], [1.865, 1.228, 15.114], [6.521, 4.763, 17.332], [7.054, 3.231, 13.158], [3.75, 9.538, 14.427], [10.036, 8.478, 16.143], [1.513, 8.35, 15.335], [5.2, 9.119, 16.685], [9.96, 4.894, 18.747]]}, "run_times": ["melt and quench of 2 cells with the learned potential PET-MAD, 64 runs (164 atoms): 2,868 to 4,470 s each on 4 vCPUs (AMD EPYC, Intel Xeon).", "r²SCAN relaxation in VASP, 128 runs (164 atoms): 917 to 5,126 s each on 16 vCPUs (AMD EPYC, Intel Xeon).", "HSE06 single point in VASP, 4 runs (164 atoms): 1,371 to 2,022 s each on 16 vCPUs (AMD EPYC, Intel Xeon)."]}